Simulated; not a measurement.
{"material": "amorphous Zr₄₈Ti₂₁Ga₁₆Al₁₅ oxide", "family": "optical oxide films and glasses", "design": {"base": "Zr", "second": "Ga", "second_percent": 16, "third": "Ti", "third_percent": 21, "fourth": "Al", "fourth_percent": 15}, "nominal_atomic_percent": {"Al": 5.27, "Ga": 5.62, "O": 64.85, "Ti": 7.38, "Zr": 16.87}, "method": "One cell of this glass, which learned potentials quenched from the melt and DFT then relaxed. One cell's values scatter about the glass's. Springs kept the hot anions from pairing. So fast a quench leaves more disorder than a real glass has, and the composition may really crystallise or unmix. VASP then calculated the cells in r²SCAN+rVV10 at one k-point, without spin. A cell counts as relaxed if no force is over 0.15 eV/Å. A learned potential proposes how the ions follow a strain or a field, and directions in which it slides are pinned. That can leave one cell's modulus a fifth too high. The moduli are Voigt's averages, an upper bound. Neighbours are counted within 1.32 times the cation's usual distance to its three nearest anions, and their means are over the cations. The mean bond length averages each kind of bond's median. The formation energy is from the elements' crystals and molecules, whose runs had their own cutoff and k-meshes, with no correction. The electrons' responses are plain r²SCAN's. The spectrum is of independent electrons on a finer mesh, with the empty bands raised by HSE06's shift. Tauc's line is fitted where α is 30,000 to 200,000 per cm, and no gap is given where it ends well below the cells' lowest transitions. The index is at 633 nm, from ε∞ in a finite field, with that spectrum's dispersion.", "check_against_measurements": {"summary": "Against measurements on dense films and bulk glasses of oxides and oxynitrides, this method's mean error, and its root-mean-square error in a change, were: density 1% low and 5% (45 cases); Young's modulus 18% low and 21% (29 cases); index 1% high and 3% (34 cases); dielectric constant κ 3% low and 37% (76 cases); Tauc gap 13% low and 23% (31 cases, and 1 with no value). Over amorphous materials of all sorts, they were 1% high and 2% for 50 bond lengths, and 1% high and 13% for 53 coordination numbers. No formation energy or thermal conductivity was compared.", "properties": {"density": {"bar": "met", "least_change_taken_as_resolved": "12%"}, "Young's modulus": {"bar": "missed, with an error in a change of 21% (23% among films), against a bar of 11% and 64% for predicting no change", "least_change_taken_as_resolved": "26%"}, "refractive index": {"bar": "missed, with an error in a change of 4.1% among films, against a bar of 3.5% and 19% for predicting no change", "least_change_taken_as_resolved": "7%"}, "dielectric constant κ": {"bar": "missed, with an error in a change of 37% (45% among films), against a bar of 15% and 90% for predicting no change", "least_change_taken_as_resolved": "57%"}, "Tauc gap": {"bar": "missed, with an error in a change of 23%, against a bar of 9% and 39% for predicting no change", "least_change_taken_as_resolved": "26%"}, "mean bond length": {"bar": "missed, with an error in a change of 2.7% among films, against a bar of 2% and 22% for predicting no change", "least_change_taken_as_resolved": "4%"}, "mean coordination number": {"bar": "missed, with an error in a change of 13% (15% among films), against a bar of 10% and 69% for predicting no change", "least_change_taken_as_resolved": "17%"}}}, "known_limit": "In the comparison with measurements, five of nine films with much La or Zr had a calculated κ of 1.6 to 1.8 times the measured one, though two of LaLuO₃ had a third too little. So a rise in κ that comes from adding either may not be real.", "atoms_in_the_cell": {"Al": 5, "Ga": 5, "O": 63, "Ti": 7, "Zr": 17}, "density_g_per_cm3": 4.996, "youngs_modulus_gpa": 161.151, "mean_coordination": 5.941, "mean_bond_length_angstrom": 2.046, "formation_energy_ev_per_atom": -3.325, "static_dielectric_constant": 19.31, "refractive_index": 2.15, "tauc_gap_ev": 4.38, "bulk_modulus_gpa": 128.86, "shear_modulus_gpa": 62.386, "electronic_dielectric_constant": 4.454, "hse06_gap_between_levels_at_gamma_ev": 4.435, "failures": [], "structure_from_the_learned_potential": {"cubic_cell_side_angstrom": 10.396, "positions_angstrom": {"Al": [[2.391, 0.967, 7.242], [3.639, 0.398, 10.172], [9.846, 2.101, 0.641], [10.1, 4.378, 6.571], [4.932, 4.608, 9.561]], "Ga": [[3.456, 1.667, 4.549], [3.256, 2.77, 1.771], [8.489, 8.101, 8.016], [9.977, 0.41, 8.279], [6.653, 1.735, 0.144]], "O": [[1.242, 10.093, 7.669], [6.419, 0.427, 9.198], [4.833, 8.626, 1.758], [3.9, 5.832, 2.458], [9.228, 5.886, 3.21], [9.97, 0.685, 4.215], [2.41, 9.991, 0.793], [2.018, 7.984, 6.024], [4.677, 0.2, 3.978], [4.487, 7.924, 4.302], [9.202, 9.412, 9.231], [7.433, 0.297, 4.165], [1.656, 6.039, 4.103], [8.512, 4.776, 0.44], [3.428, 6.782, 7.681], [10.137, 8.007, 7.04], [3.806, 4.093, 8.19], [4.847, 8.492, 6.743], [6.638, 5.207, 8.953], [9.55, 4.127, 8.284], [2.231, 0.558, 5.546], [1.327, 5.102, 6.766], [1.498, 9.07, 3.762], [3.56, 4.275, 0.367], [9.863, 8.476, 1.606], [0.65, 5.991, 1.226], [7.411, 2.782, 7.239], [6.75, 5.643, 3.935], [2.263, 7.744, 1.904], [6.421, 0.589, 6.334], [6.692, 7.91, 9.033], [1.738, 2.603, 7.5], [4.546, 6.424, 9.905], [9.89, 3.049, 5.391], [8.932, 5.567, 6.15], [2.338, 1.266, 2.964], [5.819, 2.985, 9.386], [0.415, 1.157, 9.702], [4.167, 2.343, 6.211], [4.986, 0.762, 0.978], [9.532, 2.972, 2.359], [9.324, 0.368, 6.619], [1.556, 5.395, 9.315], [0.421, 3.524, 0.155], [7.261, 2.857, 4.087], [7.015, 8.255, 3.7], [7.346, 0.186, 1.605], [6.724, 2.842, 1.612], [4.442, 2.803, 3.217], [2.85, 1.954, 0.199], [7.186, 7.739, 1.133], [9.096, 6.696, 9.34], [1.89, 3.824, 2.494], [6.428, 5.441, 1.364], [7.503, 8.156, 6.354], [1.567, 7.865, 9.656], [9.609, 8.352, 4.309], [3.819, 5.328, 5.455], [2.229, 3.298, 4.865], [10.081, 0.569, 1.565], [4.356, 9.129, 9.585], [8.392, 2.257, 9.951], [3.71, 0.904, 8.422]], "Ti": [[2.966, 4.0, 6.531], [3.642, 7.259, 5.809], [7.408, 6.319, 10.307], [2.897, 4.881, 3.7], [4.826, 7.783, 8.543], [10.199, 5.292, 10.216], [7.873, 3.681, 8.786]], "Zr": [[6.128, 1.501, 2.983], [8.217, 1.7, 5.537], [0.505, 7.237, 2.96], [0.612, 2.437, 3.653], [0.517, 9.455, 0.191], [5.722, 6.945, 2.622], [8.227, 6.783, 4.845], [2.055, 3.3, 9.379], [5.523, 1.691, 7.706], [0.578, 9.539, 5.615], [8.916, 9.875, 2.845], [6.201, 9.34, 0.352], [3.118, 9.542, 2.675], [6.074, 9.259, 5.211], [7.824, 4.351, 2.605], [2.707, 6.334, 0.568], [1.34, 7.014, 7.812]]}}, "structure_relaxed_by_dft": {"cubic_cell_side_angstrom": 10.393, "positions_angstrom": {"Al": [[2.379, 0.953, 7.249], [3.631, 0.396, 10.155], [9.83, 2.115, 0.645], [10.087, 4.369, 6.577], [4.919, 4.6, 9.551]], "Ga": [[3.448, 1.662, 4.546], [3.258, 2.78, 1.755], [8.487, 8.086, 8.015], [9.964, 0.419, 8.278], [6.637, 1.736, 0.144]], "O": [[1.234, 10.08, 7.69], [6.422, 0.424, 9.181], [4.847, 8.631, 1.745], [3.918, 5.818, 2.452], [9.264, 5.872, 3.252], [9.964, 0.678, 4.199], [2.404, 9.99, 0.775], [2.021, 8.002, 6.039], [4.672, 0.2, 3.971], [4.488, 7.924, 4.291], [9.194, 9.412, 9.238], [7.42, 0.3, 4.158], [1.732, 6.086, 4.125], [8.522, 4.811, 0.491], [3.419, 6.768, 7.675], [10.127, 7.986, 7.029], [3.788, 4.083, 8.193], [4.848, 8.463, 6.73], [6.644, 5.186, 8.949], [9.573, 4.104, 8.296], [2.215, 0.562, 5.552], [1.316, 5.098, 6.76], [1.507, 9.07, 3.765], [3.544, 4.273, 0.364], [9.884, 8.468, 1.612], [0.679, 5.993, 1.244], [7.415, 2.78, 7.231], [6.764, 5.649, 3.926], [2.292, 7.746, 1.908], [6.406, 0.594, 6.329], [6.683, 7.895, 9.024], [1.731, 2.591, 7.491], [4.553, 6.413, 9.889], [9.894, 3.044, 5.397], [8.888, 5.541, 6.181], [2.332, 1.26, 2.953], [5.8, 2.985, 9.381], [0.415, 1.198, 9.689], [4.163, 2.349, 6.211], [4.978, 0.774, 0.956], [9.528, 2.97, 2.366], [9.322, 0.364, 6.607], [1.554, 5.39, 9.32], [0.415, 3.542, 0.195], [7.259, 2.861, 4.088], [7.037, 8.259, 3.696], [7.334, 0.188, 1.594], [6.725, 2.848, 1.616], [4.441, 2.811, 3.218], [2.839, 1.954, 0.183], [7.211, 7.746, 1.127], [9.085, 6.678, 9.333], [1.892, 3.837, 2.505], [6.41, 5.444, 1.35], [7.504, 8.164, 6.349], [1.549, 7.859, 9.657], [9.615, 8.349, 4.314], [3.835, 5.311, 5.463], [2.235, 3.289, 4.867], [10.042, 0.573, 1.547], [4.353, 9.123, 9.578], [8.378, 2.282, 9.952], [3.711, 0.888, 8.407]], "Ti": [[2.958, 3.989, 6.531], [3.626, 7.243, 5.79], [7.394, 6.315, 10.317], [2.926, 4.879, 3.698], [4.819, 7.779, 8.525], [10.204, 5.306, 10.239], [7.875, 3.682, 8.765]], "Zr": [[6.12, 1.512, 2.985], [8.21, 1.698, 5.532], [0.53, 7.234, 2.972], [0.612, 2.428, 3.657], [0.514, 9.467, 0.191], [5.729, 6.957, 2.62], [8.238, 6.779, 4.86], [2.012, 3.286, 9.37], [5.512, 1.703, 7.698], [0.576, 9.534, 5.609], [8.899, 9.853, 2.843], [6.207, 9.338, 0.329], [3.119, 9.538, 2.671], [6.073, 9.258, 5.207], [7.83, 4.353, 2.606], [2.717, 6.33, 0.57], [1.339, 7.01, 7.817]]}}, "run_times": ["melt and quench on the learned potential PET-MAD-S 1.6 (with VASP's single points, to correct its pressure), 6 runs (97 to 102 atoms): 3,524 to 3,855 s each on 4 vCPUs (Intel Xeon).", "r²SCAN+rVV10 relaxation in VASP, 6 runs (97 to 102 atoms): 532 to 3,215 s each on 16 vCPUs (AMD EPYC, Intel Xeon).", "r²SCAN response to a field in VASP, 4 runs (97 to 102 atoms): 1,724 to 2,338 s each on 16 vCPUs (AMD EPYC).", "r²SCAN+rVV10 force constants in VASP, 4 runs (97 to 102 atoms): 930 to 1,787 s each on 16 vCPUs (AMD EPYC, Intel Xeon).", "r²SCAN+rVV10 elastic constants in VASP, 6 runs (97 to 102 atoms): 1,535 to 2,420 s each on 16 vCPUs (AMD EPYC, Intel Xeon).", "HSE06 levels in VASP, 4 runs (97 to 102 atoms): 256 to 331 s each on 16 vCPUs (AMD EPYC, Intel Xeon).", "r²SCAN optical spectrum in VASP, 4 runs (97 to 102 atoms): 785 to 1,110 s each on 16 vCPUs (AMD EPYC)."]}